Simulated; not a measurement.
{"step": "TaI5* + H* → TaI4* + HI*", "face": "ε-TaN(10-11)", "about": "Part of a network of reactions for the thermal atomic layer deposition of TaN on itself. The slab was cut from the crystal at rev-vdW-DF2's lattice (a = 5.210, c = 2.913 Å), and is 9.2 Å thick, with its lowest 58% of atoms held and N outermost. In rev-vdW-DF2 it had the lowest surface energy of 12 endings with the film's own formula, of 4 low-index faces that aren't polar, each in its smallest cell. In rev-vdW-DF2's tests of this slab with Cl, CO and an adatom, a finer k-mesh than the energies' moved an energy of adsorption by up to 0.02 eV (0.7%), a wider cell (where the site was the same) by 0.006 eV (0.3%), and more held layers by 0.03 eV (1.1%), where the percentages are of those energies' mean size. Vibrations are taken on a rigid slab, so by the reduced mass the stretch of a bond to one of its N, other than H's, can be a quarter or more too low. The film is taken to be this form of the crystal, though it may grow in another, or be amorphous.", "method": "Plane-wave PAW DFT in our DFT code. rev-vdW-DF2 made the structures and vibrations, from starts that learned potentials proposed, and r²SCAN+rVV10, optB88-vdW and RPBE are single points on those structures. optB88-vdW is close kin to rev-vdW-DF2, so their agreement shows little, and RPBE has no dispersion, so it binds large fragments too weakly. A star marks what is adsorbed. Each fragment is alone in its cell on a clean face, where a film that grows is crowded and rough. Energies are electronic, with no zero-point energy unless they say so. The slab is Ta48N48, with its lowest 56 atoms held, in a cell of 1.12 nm² by 27.5 Å, with a dipole correction. Its k-mesh is 2×2 shifted for structures and 3×3 shifted for energies, which are extrapolated from a Gaussian smearing of 0.2 eV. Each energy had a search for lower electronic states. rev-vdW-DF2's also tested for a magnet, and the other methods have spin only where it found one. Reactants and products are each at their lowest found, and apart, from runs that aren't among those timed here. For a metal complex that any cycle doses, a whole silane, H2, O2, O3 and N2O, that is only among the forms in which it lands from the gas.", "search": "The learned potential PET-MAD began 36 scans and 80 guesses with the bonds half made, and refined the lowest.", "known_errors": ["Against 9 binding energies of H, O and small molecules on Ru, Rh and Ir, derived from measurements, the mean absolute error was 0.33 eV (29% of the mean size) in rev-vdW-DF2, 0.49 (43%) in r²SCAN+rVV10, 0.33 (29%) in optB88-vdW and 0.29 (25%) in RPBE. In rev-vdW-DF2, all of them were too strong. RPBE's error is mostly that of NH₃ and two alkanes, which it binds too weakly or not at all. In rev-vdW-DF2, 7 differences between them of over 0.2 eV (0.61 on average) were 25% off, and 100% had the right sign. So rev-vdW-DF2 missed our pass mark (0.2 eV and 25%, with differences under 50% off and 85% right in sign). Trends between faces are barely tested. No measured case had a halogen, a precursor or a large ligand, or was on Mo or a compound.", "In all 26 whole reactions that were checked against tabulated enthalpies (of metal halides, carbonyls and RuO₄), all four methods put the way from the gaseous precursor to the film too far uphill, by a mean 1.6 to 1.9 eV a molecule (47% to 57% of the mean size). Their spread doesn't show this error, and how it's shared among the steps is unknown.", "A random 162 steps were searched again on PET-MAD alone, about three times as hard and from another seed. In rev-vdW-DF2 its top was over 0.1 eV lower (about 14% of a typical barrier) in 24, and that much higher in 11. Only 10 of the lower ones were converged saddles that lead to the products, and those were at most 0.5 eV lower.", "As a test of the program alone, VASP made r²SCAN+rVV10 single points on the same structures for 1099 steps of smaller fragments without spin. Its barriers differed from our DFT code's by a mean 0.004 eV (0.6% of their mean size), and by at most 0.03."], "outcome": "Its barrier is unknown, which doesn't show that the step is slow. The search with the potential found no path from these reactants to these products.", "notes": ["TaI5* has no energy, as it relaxed to TaI2* + 3 I*."], "run_times": ["a search for a fragment's poses with the learned potential PET-MAD (102 atoms): 1,020 s on 16 vCPUs (AMD EPYC).", "a search for a step's saddles with the learned potential PET-MAD (103 atoms): 1,900 s on 16 vCPUs (AMD EPYC)."]}